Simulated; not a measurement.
{"title": "SiH₄(g) → SiH₃* + H*, at the two atoms of one dimer (bare Ge and bare B) on Ge(001)-2×1", "sort": "dissociative adsorption", "process": "epitaxy on Ge from the vapour, or its doping, pretreatment or contamination", "equation": "SiH₄(g) → SiH₃* + H*", "surface": "Ge(001)-2×1: rows of dimers, eight to a cell. It is clean. The site is the two atoms of one dimer (Ge and B), which are bare. In the equation, * marks a group on the surface.", "molecules": ["silane"], "series": [{"series": "dissociative adsorption, as the site's atoms change (reaction: SiH₄(g) → SiH₃* + H*; crystal: Ge; face: (001)-2×1; cover of the other sites: none; site: the two atoms of one dimer)", "what_changes": "the site's atoms", "here": "at the two atoms of one dimer (bare Ge and bare B)"}, {"series": "dissociative adsorption, as the reaction changes (crystal: Ge; face: (001)-2×1; cover of the other sites: none; at the two atoms of one dimer (bare Ge and bare B))", "what_changes": "the reaction", "here": "SiH₄(g) → SiH₃* + H*"}], "method": {"slab": "The slab has 7 atomic layers, and was built at the bulk's r²SCAN+rVV10 lattice constants. Its lowest two layers are held, as is the underside's ending of H. The top's reconstruction and cover were chosen, and weren't tested against others. For this record DFT relaxed all but the 64 held atoms of the slab's 144 (BGe₁₁₁H₃₂), in a periodic cell of 16.00 by 16.00 Å at 90° (2.56 nm²) that is 25 Å high.", "dft": "Plane-wave PAW DFT in our DFT code, with a cutoff of 510 eV (around which the plane waves fade out), the single k-point (0.25, 0.25), Gaussian smearing of 0.02 eV and a dipole correction. Each gas is one molecule in a box, at the same cutoff. Structures were converged on r²SCAN+rVV10's own forces, to 0.03 eV/Å unless a doubt says otherwise, by our optimiser, in which a learned potential only chooses the next point. Each energy is then a single point with a search for lower electronic states, magnetic ones included. The values in HSE06-D3(BJ), rev-vdW-DF2 and RPBE are such single points on r²SCAN+rVV10's structures, and not those methods' own minima or saddles. RPBE has no dispersion term, so can put a state that dispersion binds, as it does a large adsorbed molecule, far too high.", "search": "Paths were searched with the potential PET-MAD (PET-MAD-S 1.6, learned from r²SCAN without spin), with D3(BJ) added. From 2 choices of reacting atoms it relaxed 325 poses with the bonds half made, tried to climb from 32 of them to saddles, and drove the bonds from 46 other starts, and found 17 paths, repeats included. The choices were of these sorts: SiH₃ goes to the Ge atom and H to the B atom; SiH₃ goes to the B atom and H to the Ge atom. Some of those tries were on this slab with its other bare atoms of group IV capped by H, since the potential can let them catch the fragments. A saddle from there was only a first guess on the bare slab. 2 of the lowest paths were then tried in DFT. The record gives one that runs downhill from the gas if there is one, and otherwise the lowest, preferring those without side reactions. Each saddle has a negative curvature in DFT, and was followed down on both sides. A lower path, or another reaction altogether, may exist. Any barrier between the gas and the path's start wasn't searched for in DFT.", "zero_point_terms": "They are harmonic, from the vibrations of 11 atoms at and around the reacting bonds, with all the others held. Each is for r²SCAN+rVV10's own states, and needn't suit a method whose value is between others.", "warnings": "The optimiser's points go through the program's interface for dynamics, which can warn of a trajectory's energy whenever the search jumps to an unrelated structure. A real change of electronic state at a given structure shows against its single point, and is then listed as a doubt."}, "known_errors": ["This sort of step missed our check against measurements. Against 3 measured activation energies of hydrides' and HCl's sticking on Si(001) and Ge(001), with zero-point terms added and the lowest of our mechanisms for each, r²SCAN+rVV10 was off by 0.33 eV on average (98% of their mean size), and too low in each. On the same structures the error was 0.26 eV (77%) in HSE06-D3(BJ), 0.21 eV (62%) in rev-vdW-DF2, 0.19 eV (57%) in RPBE. An apparent activation energy of sticking is only a rough measure of the saddle's energy from the gas.", "In 94 random steps of this kind, a second search with two to four times the tries found a path more than 0.1 eV lower, or one with no barrier, in 6, where barriers averaged 1.0 eV. Six slower ones hadn't ended, and neither search can find a mechanism that wasn't among its routes.", "On our structures, mostly of non-metals, VASP's single points repeated 133 of r²SCAN+rVV10's barriers to 0.008 eV on average (1% of their mean size), and 159 reaction energies to 0.012 eV (1%). A finer k-mesh moved such values by under 0.01 eV on average (under 1%), and by 0.17 eV at most.", "Energies are electronic ones, extrapolated to no smearing, with no zero-point, thermal or entropy terms and no spin–orbit coupling. They hold for this slab and coverage, and the slab's size wasn't varied for this case."], "doubts": ["Some of these results are doubtful; see the notes after them."], "reacting_bonds": {"site_and_mechanism": "SiH₃ goes to the Ge atom and H to the B atom", "bonds_to_form": ["Si145–Ge11", "H146–B12"], "bonds_to_break": ["Si145–H146"]}, "outcome": "One saddle was found on the path.", "values": [{"quantity": "barrier, for a later part of the step", "definition": "The energy of the saddle less that of the path's start.", "eV": {"r²SCAN+rVV10": 0.03, "HSE06-D3(BJ)": 0.07, "rev-vdW-DF2": 0.04, "RPBE": 0.04}, "agreement": "The slab's 3 methods with dispersion span 0.04 eV.", "zero_point_term_to_add_eV": {"r²SCAN+rVV10": -0.01}}, {"quantity": "saddle's energy from the gas, for a later part of the step", "definition": "The energy of the saddle less that of the reactants apart. It's negative where the saddle lies below the gas's level.", "eV": {"r²SCAN+rVV10": -0.53, "HSE06-D3(BJ)": -0.67, "rev-vdW-DF2": -0.41, "RPBE": 0.0}, "agreement": "The slab's 3 methods with dispersion agree on the sign, and span 0.26 eV, or 49% of r²SCAN+rVV10's value.", "zero_point_term_to_add_eV": {"r²SCAN+rVV10": 0.06}}, {"quantity": "reverse barrier, for a part of the step", "definition": "The energy of the saddle less that of the path's end.", "eV": {"r²SCAN+rVV10": 1.2, "HSE06-D3(BJ)": 1.22, "rev-vdW-DF2": 1.08, "RPBE": 1.14}, "agreement": "The slab's 3 methods with dispersion span 0.14 eV, or 12% of r²SCAN+rVV10's value.", "zero_point_term_to_add_eV": {"r²SCAN+rVV10": -0.02}}, {"quantity": "reaction energy", "definition": "The energy of the path's end less that of the reactants apart. It's negative where the step releases energy. The product is the minimum in which this path ends, and may not be the lowest.", "eV": {"r²SCAN+rVV10": -1.73, "HSE06-D3(BJ)": -1.89, "rev-vdW-DF2": -1.49, "RPBE": -1.15}, "agreement": "The slab's 3 methods with dispersion agree on the sign, and span 0.40 eV, or 23% of r²SCAN+rVV10's value. RPBE, without dispersion, has the same sign as r²SCAN+rVV10.", "zero_point_term_to_add_eV": {"r²SCAN+rVV10": 0.08}}], "rate_constants": {"about": "log₁₀ of rates in s⁻¹ over one saddle at one site, by harmonic transition-state theory. Each takes its method's energies, and r²SCAN+rVV10's quantum vibrations of the atoms that the zero-point terms cover, with those under 50 cm⁻¹ raised to that. The spread is that of the methods with dispersion. It isn't the whole error, since tunnelling, other paths, anharmonic motion and the other atoms' entropy are left out. None is given where a barrier is too low for the theory, or from a molecule that the method binds by under 3kT. They haven't been checked against measurements, and aren't rates of growth or etching.", "tables": [{"of": "From the gas over the saddle. It's for a free site and an ideal gas at 1 Torr, and holds while adsorbed molecules mostly desorb again. None is given where they would mostly fill the site. That saddle is only a later part's, and an earlier one may lie higher.", "rates": [{"celsius": 400, "log10_per_second": {"r²SCAN+rVV10": null, "HSE06-D3(BJ)": null, "rev-vdW-DF2": 4.8, "RPBE": 1.8}}, {"celsius": 500, "log10_per_second": {"r²SCAN+rVV10": null, "HSE06-D3(BJ)": null, "rev-vdW-DF2": 4.5, "RPBE": 1.9}}]}, {"of": "From the path's start over the saddle. The molecule can desorb instead, so this doesn't rank gases by how readily they react. That saddle is only a later part's, and an earlier one may lie higher.", "rates": [{"celsius": 300, "log10_per_second": {"r²SCAN+rVV10": null, "HSE06-D3(BJ)": 12.0, "rev-vdW-DF2": null, "RPBE": null}}, {"celsius": 400, "log10_per_second": {"r²SCAN+rVV10": null, "HSE06-D3(BJ)": 12.1, "rev-vdW-DF2": null, "RPBE": null}}, {"celsius": 500, "log10_per_second": {"r²SCAN+rVV10": null, "HSE06-D3(BJ)": 12.1, "rev-vdW-DF2": null, "RPBE": null}}]}, {"of": "Backwards from the path's end over the saddle. That saddle is only a later part's, and an earlier one may lie higher.", "rates": [{"celsius": 300, "log10_per_second": {"r²SCAN+rVV10": 1.7, "HSE06-D3(BJ)": 1.6, "rev-vdW-DF2": 2.8, "RPBE": 2.3}, "spread_in_decades": 1.2}, {"celsius": 400, "log10_per_second": {"r²SCAN+rVV10": 3.3, "HSE06-D3(BJ)": 3.2, "rev-vdW-DF2": 4.2, "RPBE": 3.7}, "spread_in_decades": 1.0}, {"celsius": 500, "log10_per_second": {"r²SCAN+rVV10": 4.4, "HSE06-D3(BJ)": 4.3, "rev-vdW-DF2": 5.2, "RPBE": 4.8}, "spread_in_decades": 0.9}]}]}, "notes": ["In the potential, 2 of the 17 paths that were found reached the product with no saddle.", "HSE06-D3(BJ)'s values are less sure, since the program warned of the path's start (dispersion reference change)."], "states": {"about": "All of these are r²SCAN+rVV10's, unless a key names another method. An atom's number is its place in the cell, and a bonded neighbour is any atom within about 1.3 times the sum of the covalent radii, which at a saddle can be a mere contact. Energies count from the surface before the step, with any arriving gas far away. An imaginary wavenumber is from DFT's curvature along a direction that the optimiser's model gave, so its size is a lower limit. Stiff vibrations are the harmonic ones above 1300 cm⁻¹, of the atoms around the reacting bonds alone. Bader's charges are left out where their basins were doubtful, and on a slab with covalent bonds between like atoms, where their signs can mislead. Löwdin's are on another scale, and are too positive by the electrons that their orbitals miss, as their mean shows. Atoms' moments are Hirshfeld's. A slab's gap and edges are those of the whole thin slab at its k-points, surface states and underside included, so they aren't the material's own. Those points omit Γ, so they can overstate even the slab's gap, and serve only to compare states. Where a molecule has no bound empty level, its LUMO is a state of its box. The dipole is the whole cell's, and is positive where its positive end is on top.", "in_order": [{"state": "the surface before the step", "is": "a minimum", "bonded_neighbours_Å": {"Ge11": "B12 2.05, Ge23 2.45, Ge27 2.45", "B12": "Ge11 2.05, Ge28 2.06, Ge24 2.06"}, "loewdin_charges_e": {"Ge11": 0.2, "B12": -0.42, "mean of all atoms": 0.03}, "moments_muB": {"cell": 1.0, "Ge11": 0.34, "B12": 0.18}, "gap_eV": {"r²SCAN+rVV10": 0.49, "HSE06-D3(BJ)": 0.75}, "band_edges_from_the_vacuum_eV": {"r²SCAN+rVV10": {"highest_filled": -4.86, "lowest_empty": -4.37}, "HSE06-D3(BJ)": {"highest_filled": -4.89, "lowest_empty": -4.14}}, "dipole_e_Å": -0.07}, {"state": "the arriving gas", "is": "a molecule of SiH₄", "lengths_Å": {"Si145–H146": 1.48}, "stiff_vibrations_per_cm": [2237, 2242, 2243, 2244], "bonded_neighbours_Å": {"Si145": "H148 1.48, H147 1.48, H146 1.48, H149 1.48", "H146": "Si145 1.48"}, "loewdin_charges_e": {"Si145": 0.56, "H146": -0.08, "mean of all atoms": 0.05}, "homo_lumo_gap_eV": {"r²SCAN+rVV10": 8.81, "HSE06-D3(BJ)": 9.0}}, {"state": "the path's start", "is": "a minimum", "energy_eV": -0.56, "lengths_Å": {"Si145–Ge11": 2.85, "H146–B12": 1.24, "Si145–H146": 1.84}, "stiff_vibrations_per_cm": [2151, 2168, 2218, 2281], "bonded_neighbours_Å": {"Ge11": "B12 2.25, Ge27 2.48, Ge23 2.49, Si145 2.85", "B12": "H146 1.24, Si145 2.11, Ge24 2.13, Ge28 2.17, Ge11 2.25", "Si145": "H148 1.48, H149 1.49, H147 1.49, H146 1.84, B12 2.11, Ge11 2.85", "H146": "B12 1.24, Si145 1.84"}, "loewdin_charges_e": {"Ge11": 0.12, "B12": -0.68, "Si145": 0.67, "H146": 0.16, "mean of all atoms": 0.03}, "moments_muB": {"cell": 1.0, "Ge11": 0.48}, "gap_eV": {"r²SCAN+rVV10": 0.44, "HSE06-D3(BJ)": 0.77}, "dipole_e_Å": -0.01, "other_bonds_since_the_reactants": "B12–Si145 formed"}, {"state": "the saddle", "is": "a saddle", "energy_eV": -0.53, "lengths_Å": {"Si145–Ge11": 2.62, "H146–B12": 1.23, "Si145–H146": 1.93}, "angles_deg": {"H146–Si145–Ge11": 85, "Si145–H146–B12": 86}, "imaginary_wavenumber_per_cm": 95, "stiff_vibrations_per_cm": [2102, 2156, 2225, 2373], "bonded_neighbours_Å": {"Ge11": "B12 2.26, Ge23 2.47, Ge27 2.48, Si145 2.62", "B12": "H146 1.23, Ge24 2.12, Ge28 2.16, Ge11 2.26, Si145 2.21", "Si145": "H148 1.48, H147 1.49, H149 1.50, B12 2.21, Ge11 2.62", "H146": "B12 1.23"}, "loewdin_charges_e": {"Ge11": 0.13, "B12": -0.64, "Si145": 0.64, "H146": 0.13, "mean of all atoms": 0.03}, "moments_muB": {"cell": 1.0, "Ge11": 0.41}, "gap_eV": {"r²SCAN+rVV10": 0.41, "HSE06-D3(BJ)": 0.71}, "dipole_e_Å": -0.02}, {"state": "the path's end", "is": "a minimum", "energy_eV": -1.73, "lengths_Å": {"Si145–Ge11": 2.38, "H146–B12": 1.2, "Si145–H146": 3.67}, "stiff_vibrations_per_cm": [2190, 2199, 2211, 2529], "bonded_neighbours_Å": {"Ge11": "B12 2.15, Si145 2.38, Ge23 2.47, Ge27 2.48", "B12": "H146 1.20, Ge24 2.11, Ge28 2.12, Ge11 2.15", "Si145": "H148 1.49, H147 1.49, H149 1.49, Ge11 2.38", "H146": "B12 1.20"}, "loewdin_charges_e": {"Ge11": 0.11, "B12": -0.59, "Si145": 0.42, "H146": 0.09, "mean of all atoms": 0.03}, "moments_muB": {"cell": 1.0, "Ge7": 0.45}, "gap_eV": {"r²SCAN+rVV10": 0.52, "HSE06-D3(BJ)": 0.81}, "dipole_e_Å": -0.1}]}, "structures": {"about": "Positions in Å of the reacting groups and the atoms that hold them, with the vacuum along +z. The slab is periodic in its plane, so two bonded atoms may be printed a cell apart. The minima and saddles are r²SCAN+rVV10's.", "the path's start": "Ge11 8.96 8.08 15.18; B12 11.21 7.97 15.05; Ge23 8.18 5.95 14.14; Ge24 11.88 6.20 14.09; Ge27 8.13 10.14 14.09; Ge28 11.79 9.79 14.04; Si145 10.97 7.30 17.04; H146 11.97 8.38 15.94; H147 12.26 6.70 17.48; H148 10.63 8.43 17.95; H149 9.95 6.22 17.15", "the saddle": "Ge11 8.95 8.05 15.06; B12 11.20 7.95 15.06; Ge23 8.16 5.91 14.11; Ge24 11.87 6.19 14.09; Ge27 8.14 10.18 14.08; Ge28 11.79 9.78 14.07; Si145 10.49 7.38 17.07; H146 11.89 8.21 16.05; H147 11.62 6.48 17.46; H148 10.46 8.59 17.93; H149 9.28 6.53 17.35", "the path's end": "Ge11 9.06 8.04 15.29; B12 11.21 8.02 15.16; Ge23 8.10 6.11 14.08; Ge24 11.88 6.31 14.13; Ge27 8.16 10.04 14.13; Ge28 11.85 9.76 14.13; Si145 8.20 7.91 17.50; H146 11.66 8.01 16.28; H147 8.64 6.63 18.13; H148 8.69 9.04 18.33; H149 6.72 7.93 17.47"}, "notes_on_the_results": {"doubts": ["At the path's start Si145–H146 parted already. No saddle was located for that, and one may lie higher."]}, "run_times": ["relaxations with the learned potential PET-MAD and D3(BJ) (144 atoms): 30 s on 8 vCPUs (Intel Xeon).", "a run of our DFT code that needed more memory, 11 runs (144 to 149 atoms): 340 to 1,323 s each on 16 vCPUs (AMD EPYC, Intel Xeon).", "r²SCAN+rVV10 relaxation in our DFT code, with the learned potential PET-MAD choosing the steps, 6 runs (144 to 149 atoms): 231 to 2,493 s each on 32 vCPUs (AMD EPYC, Intel Xeon).", "r²SCAN+rVV10 single point in our DFT code, with a search for lower electronic states, 9 runs (144 to 149 atoms): 245 to 1,528 s each on 16 vCPUs (AMD EPYC, AMD EPYC 9755, Intel Xeon).", "search for the step's paths with the learned potential PET-MAD and D3(BJ), 3 runs (149 to 163 atoms): 3,868 to 6,506 s each on 16 vCPUs (AMD EPYC).", "r²SCAN+rVV10 relaxation of a molecule in our DFT code, with the learned potential PET-MAD choosing the steps (5 atoms): 19 s on 8 vCPUs (AMD EPYC).", "r²SCAN+rVV10 single point of a molecule in our DFT code, with a search for lower electronic states (5 atoms): 20 s on 8 vCPUs (AMD EPYC).", "r²SCAN+rVV10 search for saddles and their ends in our DFT code, with the learned potential PET-MAD choosing the steps (149 atoms): 6,310 s on 32 vCPUs (Intel Xeon).", "rev-vdW-DF2 single point of a molecule in our DFT code, with a search for lower electronic states (5 atoms): 10 s on 8 vCPUs (AMD EPYC).", "RPBE single point of a molecule in our DFT code, with a search for lower electronic states (5 atoms): 6 s on 8 vCPUs (AMD EPYC).", "HSE06-D3(BJ) single point of a molecule in our DFT code, with a search for lower electronic states (5 atoms): 15 s on 8 vCPUs (AMD EPYC).", "rev-vdW-DF2 single point in our DFT code, with a search for lower electronic states (144 atoms): 371 s on 16 vCPUs (AMD EPYC).", "RPBE single point in our DFT code, with a search for lower electronic states (144 atoms): 298 s on 16 vCPUs (AMD EPYC).", "HSE06-D3(BJ) single point in our DFT code, with a search for lower electronic states (144 atoms): 50 s on one H100.", "rev-vdW-DF2 single points on 3 structures in our DFT code, with a search for lower electronic states (149 atoms): 1,312 s on 16 vCPUs (Intel Xeon).", "RPBE single points on 3 structures in our DFT code, with a search for lower electronic states (149 atoms): 1,426 s on 16 vCPUs (Intel Xeon).", "HSE06-D3(BJ) single points on 3 structures in our DFT code, with a search for lower electronic states (149 atoms): 129 s on one H100.", "r²SCAN+rVV10 force constants by finite differences in our DFT code, 4 runs (144 to 149 atoms): 1,511 to 3,769 s each on 32 vCPUs (AMD EPYC, Intel Xeon).", "r²SCAN+rVV10 force constants by finite differences in our DFT code (5 atoms): 48 s on 8 vCPUs (AMD EPYC)."]}